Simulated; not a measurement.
{"formula": "Tl3NbSe4", "space_group": "I-43m", "property": "orbital make-up of the electronic states", "method": {"name": "r²SCAN+rVV10, with Löwdin's projections of the states", "program": "our DFT code", "known_error": "In our tests on 61 crystals, our DFT code and VASP agreed within 0.05 eV on a centre and 1 point on a share nine times in ten, but another choice of orbitals often changes a share by 10 to 60% of itself, and typically moves a centre by 0.1 eV, or by 0.3 for an early metal's d and 0.7 for a metal's p."}, "notes": ["Our DFT code projects the states on free atoms' orbitals, made orthogonal by Löwdin's method, and our own script averages over energy, so counts and shares are approximate.", "A shell's centre is the mean energy of the middle 80% of its filled states, over all its element's atoms, and its marks are the means around their 10% and 90% points. Its count includes its share of the bonds, so a formally empty shell has one too.", "Energies are from the valence-band top, and states are counted down to −17 eV. A shell may have gaps between its marks, so its centre is a mean and needn't be a level. Weight in a distant band can pull a mark far out, and the centre too.", "The shares of the highest filled and the lowest empty state are means over any states that are degenerate with them. Those within 0.3 eV can differ, since a flatter band nearby can outweigh that state.", "The rest of the states lies in shells that aren't named, such as most elements' outer s, or in no orbital, as between the atoms. Most metals' empty p shells aren't projected on, so their neighbours' counts and shares take in part of that weight.", "These states are calculated without spin–orbit coupling, which would split Se 4p and Tl 6p.", "The remaining notes are on the crystal's structure and ground state.", "The gap in r²SCAN+rVV10 is typically 20 to 30% too narrow, by our tests.", "With spin–orbit coupling a gap in r²SCAN+rVV10 is usually too narrow, so it needn't be nearer the real one than the gap without."], "values": {"filled_shells": {"Tl 6s": {"electrons_per_atom": 1.9, "centre_eV": -4.01, "lower_mark_eV": -5.5, "upper_mark_eV": -0.5}, "Tl 6p": {"electrons_per_atom": 1.0, "centre_eV": null, "lower_mark_eV": null, "upper_mark_eV": -0.9}, "Nb 4d": {"electrons_per_atom": 3.9, "centre_eV": null, "lower_mark_eV": null, "upper_mark_eV": -0.6}, "Se 4p": {"electrons_per_atom": 4.4, "centre_eV": -1.65, "lower_mark_eV": -3.6, "upper_mark_eV": -0.4}}, "shares_within_0.3_eV_of_the_valence_band_top_percent": {"Se 4p": 71, "Tl 6s": 17, "Nb 4d": 7, "Tl 6p": 2, "the rest": 3}, "shares_within_0.3_eV_of_the_conduction_band_bottom_percent": {"Nb 4d": 50, "Tl 6p": 23, "Se 4p": 21, "Tl 6s": 1, "the rest": 5}, "shares_of_the_highest_filled_state_percent": {"Se 4p": 77, "Tl 6s": 17, "Nb 4d": 3, "Tl 6p": 1, "the rest": 3}, "shares_of_the_lowest_empty_state_percent": {"Nb 4d": 61, "Se 4p": 18, "Tl 6p": 18, "the rest": 3}}, "structure": {"cell": {"a": 7.858}, "sites": [["Tl", "6b", 0, 0.5, 0.5], ["Nb", "2a", 0, 0, 0], ["Se", "8c", 0.1768, 0.1768, 0.1768]], "relaxed_in": "r²SCAN+rVV10", "starting_structure": "a calculated one from the Materials Project"}, "ground_state": {"method": "r²SCAN+rVV10", "program": "our DFT code", "energy_above_hull_meV_per_atom": 0, "magnetic_order": "none"}, "notes_on_the_results": {"notes": ["Part of Tl 6p lies far down, among the s bands, which pull its lower mark down to −12.0 eV, and can pull its centre too, which comes out at −3.67 eV, so neither is given as a value.", "Part of Nb 4d lies far down, among the s bands, which pull its lower mark down to −7.4 eV, and can pull its centre too, which comes out at −2.15 eV, so neither is given as a value."]}, "run_times": {"this_property": ["Our DFT code, r²SCAN+rVV10 single point with density of states (8 atoms, 5×5×5 k-mesh, 10×10×10 k-mesh for the density of states): 14 s on 16 vCPUs (AMD EPYC)."]}}